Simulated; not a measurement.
{"formula": "Zr2B", "space_group": "Cmcm", "property": "electric field gradients and quadrupole couplings", "method": {"name": "r²SCAN", "program": "dft", "known_error": "In our tests on 74 crystals, 83 quadrupole couplings of various elements lay typically 10% from the measured ones, and within 25% four times in five, though small ones can be far off."}, "notes": ["The gradients are for atoms at rest. Vzz is the tensor's principal value of largest size. A coupling is the size of eQVzz/h, for the isotope's tabulated quadrupole moment Q (Stone, IAEA, INDC(NDS)-0833, 2021). A site's number counts its element's sites in the structure's order."], "caution": "Some of these results are doubtful; see the notes after them.", "values": {"sites": {"Zr1": {"Vzz_1e21_V_per_m2": -2.71, "asymmetry": 0.43, "isotope": "91Zr", "quadrupole_coupling_size_MHz": 11.5, "highest_NQR_line_MHz": 3.34}, "Zr2": {"Vzz_1e21_V_per_m2": -2.8, "asymmetry": 0.65, "isotope": "91Zr", "quadrupole_coupling_size_MHz": 11.9, "highest_NQR_line_MHz": 3.34}, "B": {"Vzz_1e21_V_per_m2": 0.24, "asymmetry": 0.78, "Vzz_axis": "along b", "isotope": "11B", "quadrupole_coupling_size_MHz": 0.234, "highest_NQR_line_MHz": 0.128}}}, "structure": {"cell": {"a": 3.488, "b": 17.984, "c": 3.228}, "sites": [["Zr", "4c", 0, 0.0754, 0.25], ["Zr", "4c", 0, 0.3062, 0.25], ["B", "4c", 0, 0.4752, 0.25]], "relaxed_in": "r²SCAN", "starting_structure": "a calculated one from the Alexandria database"}, "ground_state": {"method": "r²SCAN", "program": "dft", "energy_above_hull_meV_per_atom": 78, "magnetic_order": "none"}, "notes_on_the_results": {"notes": ["By Löwdin's projections, B's p orbital along the axis of Vzz holds 0.92 electrons, and the two across it 0.88 each on average. These counts move charge from anions to cations, so they compare only between sites with like neighbours, and to about 0.03 electron. In our tests an imbalance of under 0.2 electron followed the gradient poorly.", "At Zr1 and Zr2, a coarser mesh of k-points may change the gradient by up to a quarter, or by 0.04 × 10²¹ V/m² where it is small.", "The remaining notes are on the crystal's structure and ground state.", "Another structure of this formula, one from Alexandria in space group R-3m, lies 46 meV per atom below the crystal."]}, "run_times": {"this_property": ["r²SCAN single point with electric field gradients, 2 runs (6 atoms): 5 s (1,980 k-points) and 8 s (3,744 k-points) on 16 vCPUs (AMD EPYC).", "r²SCAN single point (6 atoms, 880 k-points): 20 s on 4 vCPUs (Intel Xeon).", "Together these used 4.8 vCPU-minutes."]}}